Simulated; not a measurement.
{"formula": "Ni3(BO3)2", "space_group": "Pnnm", "property": "relaxed structure and ground state", "method": {"name": "PBE0", "program": "dft", "in_general": "The crystal is relaxed with density functional theory in a plane-wave PAW code, using PBE0, a hybrid functional with a quarter of exact exchange, with spin. DFT starts from a learned potential's guess (PET-MAD or PET-OMat) where that lies near the starting structure, and from the starting structure too where the guess goes far. A few collinear magnetic orders are tried wherever a moment survives, and the relaxation keeps the starting symmetry unless such an order lowers it. All this is at 0 K, for perfectly ordered crystals, without zero-point energy, spin–orbit coupling, a Hubbard U or long-range dispersion forces. Here r²SCAN relaxes each crystal first and searches its magnetic orders. PBE0 then relaxes it again on a coarser k-mesh, and its energy is corrected to the usual mesh by the change that r²SCAN shows between the two. In HSE06, where we tested it, that leaves an error of about 2 meV per atom in an insulator, and up to 20 in a metal. Where both functionals give a crystal no moments and a gap of over 0.15 eV, and r²SCAN shows that the coarser mesh displaces its structure, that is corrected in the same way.", "caveats": ["Elemental Ni's magnetic order and energy are in doubt, since its d orbitals have several states. In our tests in HSE06, a ferromagnet of lower symmetry lay 0.05 eV per atom below the cubic one that was compared."]}, "notes": ["Elemental Ni's magnetic order and energy are in doubt, since its d orbitals have several states. In our tests in HSE06, a ferromagnet of lower symmetry lay 0.05 eV per atom below the cubic one that was compared."], "values": {"volume_Å3_per_atom": 9.09, "density_g_per_cm3": 4.88, "formation_energy_eV_per_atom": -1.984, "band_gap_eV": 5.68, "least_direct_gap_eV": 5.79, "magnetic_order": "antiferromagnetic", "net_spin_moment_μB_per_formula_unit": 0.0, "largest_atomic_spin_moment_μB": 1.73}, "structure": {"cell": {"a": 4.453, "b": 5.407, "c": 8.308}, "sites": [["Ni", "2a", 0, 0, 0], ["Ni", "4f", 0, 0.5, 0.1837], ["B", "4g", 0.4575, 0.2538, 0], ["O", "4g", 0.2468, 0.6762, 0], ["O", "8h", 0.2008, 0.7012, 0.3602]], "relaxed_in": "PBE0", "starting_structure": "a measured one from the Crystallography Open Database", "before_relaxation": {"space_group": "Pnnm", "cell": {"a": 4.459, "b": 5.396, "c": 8.297}, "sites": [["Ni", "2a", 0, 0, 0], ["Ni", "4f", 0, 0.5, 0.1843], ["B", "4g", 0.4561, 0.2551, 0], ["O", "4g", 0.2489, 0.6757, 0], ["O", "8h", 0.2012, 0.7011, 0.3601]]}}, "measured": ["Measured at an unlisted temperature: a = 4.459 Å, b = 5.396 Å and c = 8.297 Å (Zeitschrift für Kristallographie 166, 129, 1984; COD 9011451). The relaxed volume is 0.2% larger. In the measured cell, the relaxed fractional coordinates put every atom within 0.01 Å of its measured place."], "notes_on_the_results": {"notes": ["Relaxed Ni₃(BO₃)₂: space group Pnnm, 22 atoms in the primitive cell, 9.09 Å³ per atom, 4.88 g/cm³", "Neighbours: Ni1 has 6 O (2 at 2.07 and 4 at 2.08 Å) [NiO₆ octahedron, angles 68 to 112°]. Ni2 has 6 O (2 at 2.03, 2 at 2.11 and 2 at 2.13 Å) [NiO₆ octahedron, angles 82 to 105°]. B has 3 O (1 at 1.37 and 2 at 1.39 Å). O1 has 1 B at 1.37 Å and 3 Ni (1 at 2.07 and 2 at 2.11 Å). O2 has 1 B at 1.39 Å and 3 Ni (1 at 2.03, 1 at 2.08 and 1 at 2.13 Å). The shortest Ni–Ni distance is 3.05 Å.", "Formation energy: −1.984 eV per atom, from fcc Ni (space group Fm-3m, antiferromagnetic in the lowest state that our search found in PBE0, unlike the real metal), α-rhombohedral B (space group R-3m) and O₂ molecules.", "Magnetism: antiferromagnetic, with no net moment. Spins are parallel out to 3.10 Å, and opposed in half of the Ni1–Ni2 pairs at 3.44 Å and in half of the Ni2–Ni2 pairs at 3.67 Å. The moments within atomic spheres, whose radii are about 0.4 of each atom's shortest bond and so grow with it, are Ni1 ±1.70; Ni2 ±1.73; O1 ±0.08; O2 ±0.09 and ±0.03 μB. r²SCAN searched the magnetic orders from 25 collinear starts, and its best with opposed spins was then relaxed in PBE0, as were parallel spins. In PBE0 it lies 3.6 meV per Ni below them. In r²SCAN itself, the best order with opposed spins lies 8.9 meV per Ni below parallel spins.", "r²SCAN had relaxed the crystal to 9.03 Å³ per atom.", "Band gap (PBE0): 5.68 eV, indirect. The least direct gap is 5.79 eV. That is in the zone of the magnetic cell, which is twice as large as the crystal's primitive cell and folds its bands. On this structure r²SCAN's gap is 2.49 eV, and its least direct gap is 2.56 eV."]}, "run_times": {"this_calculation": ["r²SCAN single point, 22 runs: from 12 s (22 atoms, 36 k-points, light settings) to 2.1 min (44 atoms, 16 k-points, spin-polarised, light settings) on 4 vCPUs (AMD EPYC), summing to 17 min.", "r²SCAN single point, 12 runs (spin-polarised): from 11 s (44 atoms, 16 k-points, light settings) to 72 s (44 atoms, 120 k-points) on 16 vCPUs, summing to 5.4 min.", "r²SCAN relaxation, 2 runs (spin-polarised): 82 s (22 atoms, 48 k-points, 5 steps) and 3.6 min (44 atoms, 120 k-points, 4 steps) on 16 vCPUs (Intel Xeon).", "PBE0 single point, 2 runs (44 atoms, 24 k-points, spin-polarised): 4.4 to 14 min each on 32 vCPUs.", "PBE0 single point, 2 runs (22 atoms, 48 k-points, spin-polarised): 2.1 to 2.7 min each on 16 vCPUs (AMD EPYC).", "PBEsol+U single point, 2 runs (spin-polarised): 19 s (22 atoms, 18 k-points) and 26 s (44 atoms, 9 k-points) on 4 vCPUs (Intel Xeon).", "PBE0 relaxation (44 atoms, 24 k-points, spin-polarised, 5 steps): 18 min on 32 vCPUs (AMD EPYC).", "PBE0 relaxation (22 atoms, 48 k-points, spin-polarised, 5 steps): 6.7 min on 16 vCPUs (AMD EPYC).", "r²SCAN single point with band energies, 3 runs (44 atoms, 120 k-points, spin-polarised): from 85 s (bands at 17 k-points) to 2.4 min (bands at 66 k-points) on 16 vCPUs, summing to 5.5 min.", "PBE0 single point with band energies (44 atoms, 24 k-points, bands at 4 k-points, spin-polarised): 5.3 min on 32 vCPUs (AMD EPYC).", "Together these used 31 vCPU-hours."]}}